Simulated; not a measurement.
{"formula": "Mn3GaN", "space_group": "Pm-3m", "property": "phonon-limited electrical resistivity", "method": {"name": "An attempt at harmonic phonons and their coupling to each spin's electrons by linear response in PBEsol, without spin–orbit coupling, and then at the Boltzmann equation with the spins held as they came out, whose result our own script scales to the converged plasma energies", "program": "dft"}, "notes": ["Magnons and disorder of the spins are left out. They add to the resistivity and mix the two spins' currents, the more so the nearer the ordering temperature is, which isn't calculated here.", "These numbers are for spins that are held in order, which can itself make directions differ. If the real crystal orders only below 300 K, or not at all, then at 300 K its current isn't polarised, and any disordered moments may scatter more than the phonons do.", "It's in PBEsol since we don't run r²SCAN's linear response on magnets.", "The remaining notes are on the crystal's structure and ground state.", "r²SCAN can give a metal moments that are too large, or that the real one lacks, and can choose the wrong order.", "r²SCAN's large moments on Mn made several metals' volumes over 5% too large in our tests."], "caution": "Some of these results are doubtful; see the notes after them.", "structure": {"cell": {"a": 3.985}, "sites": [["Mn", "3c", 0, 0.5, 0.5], ["Ga", "1a", 0, 0, 0], ["N", "1b", 0.5, 0.5, 0.5]], "relaxed_in": "r²SCAN", "starting_structure": "a measured one from the Crystallography Open Database"}, "values": {"resistivity_300K_microohm_cm": null}, "measured": ["The measured Néel temperature is about 290 K, on a polycrystal (quoted by Nan et al., Nature Communications, 2020)."], "ground_state": {"method": "r²SCAN", "program": "dft", "energy_above_hull_meV_per_atom": 0, "magnetic_order": "ferrimagnetic"}, "notes_on_the_results": {"notes": ["No value is given. PBEsol loses or turns 61% of its moments, so the response would be of another state than the ground state's. Either state may be the real one.", "The run's numbers follow all the same. They may be far off.", "The DFT code relaxed the crystal again in PBEsol, starting from the ground state's magnetic order, where its volume is 17.0% smaller. The moments within its atoms' spheres are 61% below the ground state's, and its net moment is 0.08 μB per formula unit, against the ground state's 3.46. Linear response gave its harmonic phonons and their coupling to each spin's electrons, on a mesh that stands for a supercell 11 Å wide.", "With the spins held as they came out, the Boltzmann equation gives a perfect crystal 46.1 μΩ cm from phonons at 300 K, as the inverse of its mean conductivity. It is 54.3 in the plane of a and b, and 35.4 along c. The mean free path, weighted by the current, is 3.52 nm.", "Carriers, in PBEsol: those of the majority spin have a plasma energy of 2.09 eV and 0.25 states per eV per atom, with λ = 0.34 and λ_tr = 0.34. Those of the minority have a plasma energy of 2.43 eV and 0.36 states per eV per atom, with λ = 0.60 and λ_tr = 0.61. λ_tr counts each collision by how much it turns the current.", "By Ziman's formula, each spin's conductivity goes as its plasma energy squared over λ_tr. If only phonons scatter, and no collision flips a spin, the current's spin polarisation is then +15% in the mean over directions, and runs from −34% to +70% with the direction.", "By Drude's formula, the resistivity is scaled from the plasma energies on the Fermi surface's mesh to the converged ones. On half as many points along each axis of that mesh, it differs by up to 9%. For a spin that carries much of the current, the density of states on the mesh for the Fermi surface is 9% above the converged one, so λ is probably about as much too high. The phonons' own mesh wasn't refined. The phonons were calculated directly at none of the wavevectors that would double the primitive cell, so an instability there could be missed.", "The remaining notes are on the crystal's structure and ground state.", "Its volume ends 7% larger than in the measured structure from which it began, which is beyond the usual error.", "A non-collinear magnetic order, of which none was calculated, is likely to be lower."], "on_the_method": {"known_error": "It leaves out magnons and disorder of the spins, and in our tests it gave 0.24 to 0.79 times the measured resistivities of seven magnets that are ordered at 300 K, and Fe's current a polarisation of 21%, against 77% measured in a film (arXiv:2412.20531). Those runs had passed the checks that this one failed."}}, "run_times": {"this_property": ["PBEsol single point, 2 runs (5 atoms, spin-polarised): 5 s (128 k-points) and 6 s (1,694 k-points) on 4 vCPUs (AMD EPYC).", "PBEsol relaxation, 2 runs (5 atoms, spin-polarised): 17 s (588 k-points, 9 steps) and 17 s (686 k-points, 5 steps) on 4 vCPUs (Intel Xeon).", "PBEsol DFPT electron–phonon coupling with its ground state and Boltzmann resistivity (5 atoms, 9×9×9 k-mesh, 3×3×3 q-mesh, 22×22×22 fine k- and q-mesh, spin-polarised): 5.3 min on 60 vCPUs (AMD EPYC).", "Together these used 5.4 vCPU-hours."]}}